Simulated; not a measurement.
{"material": "amorphous Si₇₁Al₁₅B₁₄ oxide", "family": "silicate glasses and oxynitrides", "design": {"base": "Si", "second": "B", "second_percent": 14, "third": "Al", "third_percent": 15, "fourth": null, "fourth_percent": 0, "nitrogen": 0}, "nominal_atomic_percent": {"Al": 5.25, "B": 4.9, "O": 64.97, "Si": 24.87}, "method": "One cell of this glass, which learned potentials quenched from the melt and DFT then relaxed. One cell's values scatter about the glass's. Springs kept the hot anions from pairing. So fast a quench leaves more disorder than a real glass has, and the composition may really crystallise or unmix. VASP then calculated the cells in r²SCAN+rVV10 at one k-point, without spin. A cell counts as relaxed if no force is over 0.15 eV/Å. A learned potential proposes how the ions follow a strain or a field, and directions in which it slides are pinned. That can leave one cell's modulus a fifth too high. The moduli are Voigt's averages, an upper bound. Neighbours are counted within 1.32 times the cation's usual distance to its three nearest anions, and their means are over the cations. The mean bond length averages each kind of bond's median. The formation energy is from the elements' crystals and molecules, whose runs had their own cutoff and k-meshes, with no correction. The electrons' responses are plain r²SCAN's. The spectrum is of independent electrons on a finer mesh, with the empty bands raised by HSE06's shift. Tauc's line is fitted where α is 30,000 to 200,000 per cm, and no gap is given where it ends well below the cells' lowest transitions. The index is at 633 nm, from ε∞ in a finite field, with that spectrum's dispersion.", "check_against_measurements": {"summary": "Against measurements on dense films and bulk glasses of oxides and oxynitrides, this method's mean error, and its root-mean-square error in a change, were: density 1% low and 5% (45 cases); Young's modulus 18% low and 21% (29 cases); index 1% high and 3% (34 cases); dielectric constant κ 3% low and 37% (76 cases); Tauc gap 13% low and 23% (31 cases, and 1 with no value). Over amorphous materials of all sorts, they were 1% high and 2% for 50 bond lengths, and 1% high and 13% for 53 coordination numbers. No formation energy or thermal conductivity was compared.", "properties": {"density": {"bar": "met", "least_change_taken_as_resolved": "12%"}, "Young's modulus": {"bar": "missed, with an error in a change of 21% (23% among films), against a bar of 11% and 64% for predicting no change", "least_change_taken_as_resolved": "26%"}, "refractive index": {"bar": "missed, with an error in a change of 4.1% among films, against a bar of 3.5% and 19% for predicting no change", "least_change_taken_as_resolved": "7%"}, "dielectric constant κ": {"bar": "missed, with an error in a change of 37% (45% among films), against a bar of 15% and 90% for predicting no change", "least_change_taken_as_resolved": "45%"}, "Tauc gap": {"bar": "missed, with an error in a change of 23%, against a bar of 9% and 39% for predicting no change", "least_change_taken_as_resolved": "26%"}, "mean bond length": {"bar": "missed, with an error in a change of 2.7% among films, against a bar of 2% and 22% for predicting no change", "least_change_taken_as_resolved": "4%"}, "mean coordination number": {"bar": "missed, with an error in a change of 13% (15% among films), against a bar of 10% and 69% for predicting no change", "least_change_taken_as_resolved": "17%"}}}, "atoms_in_the_cell": {"Al": 5, "B": 5, "O": 65, "Si": 25}, "density_g_per_cm3": 2.068, "youngs_modulus_gpa": 59.701, "mean_coordination": 3.8, "mean_bond_length_angstrom": 1.602, "formation_energy_ev_per_atom": -2.923, "static_dielectric_constant": 3.689, "refractive_index": 1.446, "tauc_gap_ev": 7.294, "bulk_modulus_gpa": 39.503, "shear_modulus_gpa": 23.916, "electronic_dielectric_constant": 2.068, "hse06_gap_between_levels_at_gamma_ev": 6.744, "failures": [], "structure_from_the_learned_potential": {"cubic_cell_side_angstrom": 11.568, "positions_angstrom": {"Al": [[0.543, 7.053, 6.267], [8.736, 0.665, 3.217], [8.533, 5.65, 0.317], [2.432, 4.798, 10.467], [10.728, 7.216, 11.242]], "B": [[3.682, 10.55, 4.735], [0.91, 7.042, 1.842], [3.244, 7.796, 6.118], [10.915, 2.759, 7.752], [2.647, 3.779, 3.61]], "O": [[0.178, 9.344, 4.23], [7.837, 4.543, 3.618], [2.009, 7.895, 5.39], [4.055, 1.477, 0.596], [3.327, 4.668, 2.813], [9.05, 6.833, 3.67], [9.662, 9.109, 2.576], [2.813, 9.86, 3.931], [9.219, 9.48, 5.126], [4.861, 3.132, 7.623], [10.172, 11.408, 3.578], [11.401, 8.35, 7.185], [3.111, 3.552, 9.545], [2.83, 10.749, 8.245], [1.468, 8.716, 9.206], [1.701, 7.842, 2.668], [7.275, 3.271, 6.606], [11.544, 6.181, 4.895], [5.591, 2.346, 2.725], [7.177, 11.009, 5.996], [8.77, 5.344, 5.945], [6.331, 1.774, 0.076], [3.241, 11.351, 5.742], [2.995, 5.484, 0.327], [5.265, 3.821, 5.043], [8.822, 2.251, 2.781], [0.831, 0.078, 6.7], [1.393, 4.043, 4.043], [8.413, 9.453, 7.665], [4.973, 6.467, 1.846], [6.942, 6.233, 0.096], [5.015, 10.387, 4.483], [9.658, 5.815, 10.514], [6.753, 6.661, 4.874], [0.305, 3.642, 8.116], [10.619, 5.953, 8.1], [9.928, 3.079, 6.841], [7.226, 7.915, 2.12], [0.464, 5.834, 2.305], [1.456, 5.947, 7.272], [5.49, 1.27, 5.037], [10.965, 1.525, 8.318], [0.564, 7.463, 0.621], [5.352, 10.902, 10.948], [4.598, 1.366, 9.512], [7.227, 11.496, 3.467], [5.483, 8.471, 0.266], [5.036, 4.018, 0.86], [10.429, 4.192, 3.502], [10.599, 8.202, 9.847], [5.758, 5.467, 6.987], [2.753, 1.668, 7.629], [4.291, 7.184, 5.536], [11.122, 10.492, 8.701], [9.719, 11.497, 6.67], [3.274, 2.605, 3.997], [4.001, 8.946, 9.766], [0.984, 5.456, 9.861], [9.421, 7.104, 0.993], [6.271, 8.021, 7.125], [8.946, 4.307, 1.239], [8.515, 4.553, 8.483], [6.624, 9.07, 9.532], [3.321, 8.351, 7.33], [8.183, 7.103, 8.711]], "Si": [[11.037, 0.084, 7.598], [8.619, 10.356, 6.356], [5.775, 3.897, 6.578], [6.158, 7.252, 1.065], [5.07, 0.904, 10.975], [5.369, 9.352, 10.507], [6.244, 11.429, 4.734], [9.237, 5.93, 8.93], [9.037, 3.819, 2.753], [5.776, 6.844, 6.14], [5.28, 2.463, 1.154], [4.076, 5.179, 1.476], [7.356, 8.405, 8.269], [10.239, 9.844, 3.913], [0.506, 5.232, 8.332], [0.176, 5.102, 3.732], [8.645, 4.049, 6.935], [8.106, 5.839, 4.544], [4.896, 2.503, 4.178], [11.487, 8.902, 8.702], [1.656, 8.757, 3.968], [2.883, 9.194, 8.651], [2.405, 0.199, 7.061], [3.795, 2.447, 8.605], [8.813, 7.767, 2.372]]}}, "structure_relaxed_by_dft": {"cubic_cell_side_angstrom": 11.574, "positions_angstrom": {"Al": [[0.538, 7.065, 6.273], [8.74, 0.665, 3.223], [8.543, 5.659, 0.316], [2.432, 4.796, 10.47], [10.72, 7.232, 11.248]], "B": [[3.687, 10.557, 4.737], [0.9, 7.033, 1.848], [3.235, 7.793, 6.127], [10.929, 2.769, 7.739], [2.648, 3.778, 3.627]], "O": [[0.172, 9.338, 4.234], [7.84, 4.542, 3.621], [2.003, 7.898, 5.396], [4.062, 1.472, 0.603], [3.326, 4.662, 2.817], [9.06, 6.829, 3.663], [9.66, 9.118, 2.583], [2.813, 9.857, 3.943], [9.221, 9.474, 5.132], [4.867, 3.129, 7.625], [10.174, 11.418, 3.595], [11.413, 8.365, 7.194], [3.112, 3.56, 9.545], [2.827, 10.745, 8.223], [1.467, 8.724, 9.225], [1.688, 7.84, 2.673], [7.279, 3.279, 6.605], [11.54, 6.181, 4.912], [5.6, 2.344, 2.726], [7.185, 11.014, 6.002], [8.773, 5.355, 5.948], [6.336, 1.787, 0.066], [3.248, 11.375, 5.73], [2.994, 5.473, 0.327], [5.273, 3.824, 5.042], [8.816, 2.248, 2.779], [0.833, 0.076, 6.689], [1.397, 4.051, 4.068], [8.422, 9.453, 7.669], [4.969, 6.472, 1.854], [6.948, 6.234, 0.111], [5.024, 10.383, 4.495], [9.663, 5.83, 10.517], [6.758, 6.666, 4.872], [0.313, 3.654, 8.103], [10.632, 5.965, 8.105], [9.937, 3.092, 6.832], [7.227, 7.919, 2.126], [0.459, 5.826, 2.322], [1.465, 5.965, 7.272], [5.501, 1.267, 5.037], [10.977, 1.532, 8.304], [0.554, 7.442, 0.618], [5.371, 10.913, 10.948], [4.591, 1.367, 9.519], [7.237, 11.496, 3.469], [5.489, 8.475, 0.264], [5.039, 4.021, 0.866], [10.431, 4.182, 3.518], [10.596, 8.218, 9.854], [5.753, 5.473, 6.987], [2.752, 1.668, 7.63], [4.29, 7.196, 5.538], [11.131, 10.508, 8.708], [9.73, 11.497, 6.669], [3.281, 2.602, 4.009], [4.006, 8.967, 9.768], [0.992, 5.46, 9.863], [9.425, 7.117, 0.989], [6.275, 8.027, 7.123], [8.966, 4.323, 1.247], [8.528, 4.557, 8.485], [6.627, 9.068, 9.535], [3.303, 8.33, 7.347], [8.187, 7.103, 8.705]], "Si": [[11.05, 0.086, 7.595], [8.627, 10.358, 6.361], [5.776, 3.901, 6.58], [6.156, 7.258, 1.073], [5.075, 0.907, 10.98], [5.375, 9.36, 10.513], [6.251, 11.427, 4.737], [9.247, 5.936, 8.931], [9.043, 3.818, 2.758], [5.776, 6.851, 6.136], [5.287, 2.464, 1.155], [4.074, 5.179, 1.486], [7.36, 8.407, 8.27], [10.242, 9.85, 3.919], [0.516, 5.24, 8.33], [0.171, 5.097, 3.752], [8.651, 4.055, 6.935], [8.112, 5.843, 4.543], [4.904, 2.502, 4.181], [11.493, 8.916, 8.715], [1.654, 8.757, 3.972], [2.881, 9.198, 8.655], [2.409, 0.201, 7.049], [3.795, 2.447, 8.604], [8.817, 7.774, 2.372]]}}, "run_times": ["melt and quench on the learned potential PET-MAD-S 1.6 (with VASP's single points, to correct its pressure), 6 runs (97 to 100 atoms): 7,512 to 8,473 s each on 4 vCPUs (AMD EPYC).", "r²SCAN+rVV10 relaxation in VASP, 6 runs (97 to 100 atoms): 261 to 534 s each on 16 vCPUs (AMD EPYC, Intel Xeon).", "r²SCAN response to a field in VASP, 4 runs (100 atoms): 771 to 2,085 s each on 16 vCPUs (AMD EPYC, Intel Xeon).", "r²SCAN+rVV10 force constants in VASP, 4 runs (100 atoms): 481 to 674 s each on 16 vCPUs (AMD EPYC, Intel Xeon).", "r²SCAN+rVV10 elastic constants in VASP, 6 runs (97 to 100 atoms): 608 to 1,495 s each on 16 vCPUs (AMD EPYC, Intel Xeon).", "HSE06 levels in VASP, 4 runs (100 atoms): 131 to 244 s each on 16 vCPUs (AMD EPYC, Intel Xeon).", "r²SCAN optical spectrum in VASP, 4 runs (100 atoms): 560 to 792 s each on 16 vCPUs (AMD EPYC).", "r²SCAN response to a field in VASP (again, by damped steps, as the Born charges had missed their sum rule), 3 runs (100 atoms): 1,001 to 2,677 s each on 16 vCPUs (AMD EPYC, Intel Xeon)."]}